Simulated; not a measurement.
{"formula": "Ba2Ru3B5", "space_group": "C2", "property": "plasma frequency and Fermi velocity", "method": {"name": "r²SCAN", "program": "The DFT code and BoltzTraP2 26.3.1", "known_error": "In our tests on 28 metals, its plasma frequencies missed the measured ones by 13% in the median and were mostly too high, most of all in the magnets Fe and FeSn, at 1.7 and 2.6 times the measured."}, "notes": ["BoltzTraP2 interpolated the bands from 947 irreducible k-points. The sums over the Fermi surface are at 300 K, without spin–orbit coupling. The plasma frequency is Drude's, unscreened. All electrons are taken to have one mean free path λ, which isn't calculated. Correlations that make electrons heavier are left out."], "values": {"plasma_frequency_eV": 2.55, "rms_fermi_velocity_1e5_m_per_s": 3.43, "resistivity_times_mean_free_path_1e-16_ohm_m2": 27.7, "lowest_plasma_frequency_eV": 1.78, "highest_plasma_frequency_eV": 3.06, "resistivity_times_mean_free_path_along_best_axis_1e-16_ohm_m2": 19.6, "resistivity_times_mean_free_path_along_worst_axis_1e-16_ohm_m2": 56.2}, "structure": {"cell": {"a": 11.209, "b": 4.121, "c": 7.905, "beta": 123.74}, "sites": [["Ba", "4c", 0.1712, 0, 0.7858], ["Ru", "2a", 0, 0.2331, 0], ["Ru", "4c", 0.1364, 0.4962, 0.4112], ["B", "2b", 0, 0.4988, 0.5], ["B", "4c", 0.0399, 0.7371, 0.1256], ["B", "4c", 0.1456, 0.0153, 0.3191]], "relaxed_in": "r²SCAN", "starting_structure": "a calculated one from the Alexandria database"}, "ground_state": {"method": "r²SCAN", "program": "dft", "energy_above_hull_meV_per_atom": 67, "magnetic_order": "none"}, "notes_on_the_results": {"notes": ["The plasma frequency is 3.06 eV along b, 2.63 at 12° from a and 1.78 at 12° from the normal to the ab plane, with a root mean square of 2.55. On their own k-mesh, these sums have 0.32 states per eV and atom at the Fermi level.", "The resistivity times λ is 19.6 × 10⁻¹⁶ Ω m² along b, 25.2 at 7° from a and 56.2 at 7° from the normal to the ab plane, with a harmonic mean of 27.7."]}, "run_times": {"this_property": ["r²SCAN single point with band energies, 5 runs (10 atoms, 300 k-points): from 10 s (bands at 128 k-points) to 29 s (bands at 320 k-points) on 16 vCPUs, summing to 88 s.", "BoltzTraP2, band interpolation and Boltzmann transport, 3 runs (10 atoms, 3 bands): from 2 s (128 irreducible k-points) to 4 s (947 irreducible k-points) on 4 vCPUs (Intel Xeon), summing to 9 s.", "Together these used 24 vCPU-minutes."]}}